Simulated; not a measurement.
{"formula": "Mg2InGa9", "space_group": "P4/mmm", "property": "Bader charges", "method": {"name": "r²SCAN, with Bader's analysis of the density", "program": "our DFT code", "known_error": "In our tests on over 100 crystals, our DFT code's and VASP's mean charges of an element differed by 0.01 e in the median, and by about 0.3 e at most, in perchlorates, where our DFT code's match a calculation with all the electrons."}, "notes": ["Sites are numbered by element in the order of the structure's list, and are given only where an element's atoms differ by 0.05 e or more.", "A Bader charge is not an oxidation state: in a salt it's usually smaller, and in an alloy it also counts how the atoms share the space.", "Our own script averages the atoms' charges, and gives any maximum of the density on a bond between two like atoms of a non-metal or metalloid to those atoms.", "Electrons between the atoms, as in an electride, count as an atom's unless the density has a maximum there."], "values": {"mean_charges_e": {"Mg": 1.57, "In": 0.22, "Ga": -0.37}, "charges_of_unlike_sites_e": {"Ga1": -0.09, "Ga2": -0.54, "Ga3": -0.52, "Ga4": -0.29}, "mean_basin_volumes_Å3": {"Mg": 6.3, "In": 21.0, "Ga": 21.1}}, "structure": {"cell": {"a": 4.17, "c": 12.847}, "sites": [["Mg", "2g", 0, 0, 0.3399], ["In", "1a", 0, 0, 0], ["Ga", "1c", 0.5, 0.5, 0], ["Ga", "2e", 0, 0.5, 0.5], ["Ga", "2h", 0.5, 0.5, 0.3395], ["Ga", "4i", 0, 0.5, 0.1776]], "relaxed_in": "r²SCAN", "starting_structure": "a calculated one from the Alexandria database"}, "ground_state": {"method": "r²SCAN", "program": "our DFT code", "energy_above_hull_meV_per_atom": 104, "magnetic_order": "none"}, "run_times": {"this_property": ["Our DFT code, r²SCAN single point with Bader charges (12 atoms, 392 k-points): 33 s on 4 vCPUs (AMD EPYC)."]}}